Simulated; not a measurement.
{"formula": "NaLi2CuBr4", "space_group": "I-42m", "property": "point defect", "of": {"defect": "Ni on Li's site"}, "method": {"name": "r²SCAN+rVV10 supercell at one k-point, searched from several starting structures in PBEsol, corrected for its size, and set against HSE06's band edges", "program": "VASP 6.6.1, with our DFT code for the band edges and the permittivity, and pydefect 0.10.1 for the correction", "known_error": "Twenty-nine levels of Ti to Cu, nearly all in tetrahedral semiconductors, were 0.2 eV from measured ones on average, but both in gaps of over 3.5 eV were 0.8 too high; formation energies were 0.5 eV off for Schottky and Frenkel pairs, nearly all in halides, and a like calculation of neutral oxygen vacancies was 0.8 eV off."}, "notes": ["Charges from +3 to −3 were calculated, in a supercell of 48 atoms whose images lie 11.1 Å apart. There, at one mean-value k-point, away from Γ, VASP relaxed 31 defect structures with PBEsol, and then, with r²SCAN+rVV10, the best at each charge that the defect held. A relaxation stops, often at its first step in the second functional, once it is predicted to gain under 4 meV more in the first or 8 meV in the second, and that gain is counted. One that runs out of steps may have up to 50 meV left. The size correction (after Kumagai and Oba) uses a static permittivity of 4.7.", "Only the nearest neighbours are listed, so longer bonds may be left out.", "The remaining notes are on the crystal's structure and ground state.", "r²SCAN binds monovalent Cu in halides too weakly against divalent Cu and the metal, by 0.3 to 0.5 eV for each Cu atom in our tests against measurement. So it makes the real CuCl, CuBr and CuI unstable, and halides with less Cu too stable.", "r²SCAN+rVV10 puts Cu's and Ag's filled d levels too high, so such a compound's gap is typically 1 to 2 eV too narrow, and can close."], "caution": "Some of these results are doubtful; see the notes after them.", "values": {"stable_charges": null, "transition_levels": null, "formation_energy_with_fermi_level_at_valence_band_top_eV": null, "formation_energy_with_fermi_level_in_mid_gap_eV": null}, "structure": {"cell": {"a": 6.039, "c": 11.353}, "sites": [["Na", "2a", 0, 0, 0], ["Li", "4d", 0, 0.5, 0.25], ["Cu", "2b", 0, 0, 0.5], ["Br", "8i", 0.2263, 0.2263, 0.3675]], "relaxed_in": "r²SCAN+rVV10", "starting_structure": "a calculated one from the Alexandria database"}, "ground_state": {"method": "r²SCAN+rVV10", "program": "our DFT code", "energy_above_hull_meV_per_atom": 66, "magnetic_order": "none"}, "notes_on_the_results": {"notes": ["The band edges are HSE06's, by our DFT code, 4.0 eV apart. Aligned by the mean electrostatic potential, HSE06's valence-band top lies 1.13 eV below r²SCAN+rVV10's, and its conduction-band bottom 0.26 eV above r²SCAN+rVV10's, whose gap is 2.64 eV with the supercell's settings. Unless it is said below, a deep level stays put while those edges move, so its depth changes by that edge's shift.", "The defect's levels aren't settled, since at a charge of +2 a run didn't finish or didn't settle, and at a charge of −2 and −3 the whole cell rearranged. Started from the same rearrangement, the perfect supercell gains nothing that matters in PBEsol, so the rearrangement is the defect's own, and reaches too far for this cell.", "The study goes on without counting those runs of the defect, so none of the numbers below is settled. That leaves no calculated state at a charge of +2, −2 and −3, though one there may be stable. It may lie far lower, so any formation energy below may be far too high, and any charge beyond those that were calculated is a guess. As the Fermi level rises through the gap, the defect's charge goes from +1 to 0, then −1. (+1/0) lies 1.38 eV above the valence-band top and 2.65 eV below the conduction-band bottom. (0/−1) lies 3.33 eV above the valence-band top and 0.70 eV below the conduction-band bottom.", "At a charge of +1, with two unpaired electrons and 74% of the atoms' spin on one Ni, it has 4 Br at 2.41 to 2.44 Å, where Li had 4 Br at 2.53 Å. At a charge of 0, with one unpaired electron and 93% of the atoms' spin on one Ni, it has 4 Br at 2.46 Å, where Li had 4 Br at 2.53 Å. At a charge of −1, it has 3 Br at 2.32 to 2.76 Å and 1 Cu at 2.38 Å, where Li had 4 Br at 2.53 Å (of which 1 Br is now 3.05 Å away), and lies 0.8 Å off the site, and one Cu atom has moved 1.5 Å towards the defect's site.", "Formation energy, not settled: 1.48 eV with the Fermi level in mid-gap (0.10 eV at the valence-band top and 0.77 eV at the conduction-band bottom), with chemical potentials, counted from the elements at 0 K, of −0.67 eV for Ni and −2.76 eV for Li, in equilibrium with elemental Cu, solid Cu₃Br₄ from OQMD, solid LiBr from the Materials Project and solid NiBr₂ from the Materials Project. By these energies the crystal can't form from Br₂ at 1000 K and 1 bar (−1.08 eV for Br), so, of the growths that its competing phases allow, the one that needs the least of that gas is taken, whether or not it is the best. These energies put the crystal 66 meV per atom above its competing phases of other formulas, so it is taken as level with them, which narrows the chemical potentials' range or fixes them.", "At a charge of +1 the defect can capture an electron from the conduction-band bottom, which frees 2.65 eV. Its luminescence isn't settled, since its levels aren't, so these numbers are only for information. The atoms then move, by 7.1 amu^½ Å in mass-weighted distance, and give 0.36 eV to phonons, so the emission peaks at 2.30 eV. Of that relaxation, 0.22 eV is the correction for the cell's size, mostly for the ions' polarisation beyond it. The motion and its forces are only those within the cell. By the forces that set off that motion, the phonons' mean energy is 25 meV, and so the Huang–Rhys factor is 14. That makes the band 0.22 eV wide at half its height in the cold, and 0.33 eV at 300 K. The two states' parabolas cross 3.7 eV up, which is the classical barrier to capture without light. Any error in HSE06's gap passes into these energies.", "At a charge of −2 and −3 at least one starting structure didn't settle, or rearranged the whole cell, and is left out. Where Ni has a partly filled d or f shell, its levels are less sure, since r²SCAN misplaces such a shell.", "These further numbers aren't settled. States at a charge of −2 and −3 aren't counted, since the whole cell rearranged. If they are counted, then by r²SCAN+rVV10's own states, at +3, +1, 0, −1, −2 and −3, (−1/−2) lies 0.01 eV below the conduction-band bottom, and the uncounted state at a charge of −3 misses being stable by 0.95 eV."]}, "run_times": {"this_property": ["Our DFT code, r²SCAN single point, 2 runs (8 atoms): 10 s (75 k-points) and 13 s (200 k-points) on 4 vCPUs (Intel Xeon).", "Our DFT code, r²SCAN single point with band energies, 3 runs (8 atoms): from 11 s (75 k-points, bands at 3 k-points) to 16 s (75 k-points, bands at 49 k-points) on 4 vCPUs (Intel Xeon), summing to 40 s.", "Our DFT code, HSE06 single point (8 atoms, 75 k-points): 33 s on 16 vCPUs (Intel Xeon).", "Our DFT code, r²SCAN DFPT Γ-point phonons, permittivity and Born charges with their ground state (8 atoms, 75 k-points, further k-points of its own for the field's response): 25 s on 16 vCPUs (Intel Xeon).", "pydefect, finite-size charge corrections, 33 runs: 2 to 3 s each on 4 vCPUs, summing to 71 s.", "Its runs, timed or not, include those on the perfect crystal, and any on an element, but not those behind its hull of competing phases."]}}